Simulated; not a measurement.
{"property": "hyperfine couplings of a paramagnetic defect, as ESR and ENDOR would see them", "host": "Hf₀.₅Zr₀.₅O₂ in hafnia's polar orthorhombic form, with Hf and Zr in alternate (001) planes", "formula": "HfZrO4", "defect": "Co on a site of Hf", "symbol": "Co_Hf", "charge": -2, "spin_S": "3/2", "method": "Every coupling is calculated by DFT, and not measured, in the plane-wave PAW program VASP 6.6.1 (a patched build), with the tensors as in Szász, Hornos, Marsman and Gali (Phys. Rev. B 88, 075202). Each is under its method's name: the screened hybrid HSE06; DD-PBE0, an unscreened hybrid with a share of 1/ε∞ = 0.205 of exact exchange (with ε∞ from r²SCAN in our DFT code); the meta-GGA r²SCAN; or the GGA PBEsol. With less exact exchange a trapped carrier tends to spread further. The cell has 144 sites, on r²SCAN's lattice from our DFT code, with the Γ point alone, a cutoff of 400 eV and the PAW files Co_pv, Hf_sv, O and Zr_sv_GW. The starting structure and the spin came from an earlier search over sites, shapes and spins, in r²SCAN and HSE06 in our DFT code. HSE06 relaxed it at that spin, aiming at forces under 0.05 eV/Å. Each method was then made self-consistent at that one structure and spin, from HSE06's orbitals. The contact term includes VASP's perturbative term for the core's polarisation at Co and O, which VASP finds with a GGA's potential in every method. It leaves out the frozen core's polarisation at Hf and Zr. No quadrupole coupling is given for Hf, as the field gradient there depends too much on the PAW file or on spin–orbit coupling. No zero-field splitting is given, since this method can't give one for spins on heavier atoms or on separate anions. The calculation is scalar-relativistic, with no spin–orbit coupling, and so has no g shift and no orbital term. It has no vibrations either. Nuclear spins, moments and abundances are from EasySpin's table, after Stone (IAEA INDC(NDS)-0658 and 0650).", "lab_check": "For transition-metal guests' own nuclei, the method missed its check against 28 measured couplings: HSE06's median error in a coupling's size was 39%, with 8 within 30%. DD-PBE0's was 39%, r²SCAN's 51% and PBEsol's 48%. Even the 16 d³ and d⁵ ions of V to Fe, which have little orbital moment, were all too small in size in HSE06, by 30 to 57%. The 5 d⁷ and d⁸ ions of Co, Ni and Cu, whose orbital term is left out, were all too large, by 15 to 216%. For nuclei other than transition-metal guests' own, the method passed its check against 73 measured couplings of 45 centres: HSE06's median error in a coupling's size was 7%, with 65 within 30%. DD-PBE0's was 7%, r²SCAN's 10% and PBEsol's 19%. HSE06's median error in 16 measured quadrupole couplings' sizes was 8%, and 58 of 71 centres had the point group of their source's model. Signs weren't checked, and many of the measured values were read from abstracts or from others' tables. Another 8 measured centres have no finished calculation.", "known_error": "In tests in HSE06 on a few centres, the largest coupling of the atom with the most spin changed by up to 7% in a cell twice as large (5 centres, in SiC, AlN, Si₃N₄ and HfO₂), by up to 3% with a higher cutoff and finer grids (9 centres), and by under 1% when relaxed further (10). In the first two of those tests, weaker couplings changed by up to 11% and 6%. All of those were at the Γ point. For five more centres in smaller cells of InGaZnO₄, In₂O₃ and ZnO, three of them at a mean-value point, the higher cutoff and finer grids changed none by over 4%. In narrower gaps the spin reaches further, and the errors are larger: for Se⁺ in Si, in PBEsol, 512 sites on a mesh changed the nearest Si's coupling by about 20%, and a weaker one by over a factor of two. Each PAW file was tested on a few small radicals or free ions, against all-electron X2C in PySCF in the same functional, with the coupling's operator by our own code. Each isotope below has VASP's error in a for the worst test with s-like spin, and for the worst with pure p or d spin, whose a comes from polarisation alone, where there was such a test. Those errors are percentages of the all-electron HSE06 value, and a positive one lies on the side away from zero. With p or d spin, much of r²SCAN's and PBEsol's difference from HSE06 in a is this error in the core's treatment, so b and the atoms' spins compare the functionals more fairly. The field gradients weren't tested in that way. Quadrupole couplings of B, Zn, Ga, Ge and In may be somewhat off. Searching 47 defects again, with three times the random moves, found a state that was over 0.1 eV lower at 5 of their 154 stable charges (3%), all in oxides.", "definitions": "Couplings are for H = S·A·I, with the state's whole spin S, and include the sign of the isotope's magnetic moment. The isotropic part a is the contact term. The axial part b is half of the dipolar principal value of largest size, so an axial tensor has a + 2b along its axis and a − b across it. At g = 2, 28.0 MHz splits a line by 1 mT. Vzz is the electric field gradient's principal value of largest size, and η is |Vxx − Vyy|/|Vzz|. In the methods other than HSE06, b and Vzz are from the principal values whose axes lie nearest to HSE06's. An atom's spin is the net spin, in electrons, of all the space that is nearer to it than to any other atom, so a vacancy's is shared among its neighbours. The parts by angular momentum are those within its PAW sphere, which misses much of a diffuse orbital and can take in some of a neighbour's. Places are in Å from the defect's middle. They and the axes are in the Cartesian frame of the primitive cell below. A small v is a vacancy.", "notes": ["Spin lies in the d shell of Co. Except in high-spin d⁵ and octahedral d³, the missing orbital term can change its couplings by up to a factor of three, or even their sign.", "A small a of Zr is rough, and wasn't used in finding the point group. The couplings were calculated with VASP's fine grid doubled. "], "structure_in_HSE06": {"in_words": "One Co lies on a 7-fold site of Hf, with 7 O at 2.08 to 2.55 Å.", "atoms_as_element_x_y_z_spin": ["Co 0.00 0.00 0.00 2.77", "O -0.98 1.63 -0.85 0.03", "O 0.52 0.96 1.83 0.04", "O -1.46 -1.05 1.15 0.03", "O 1.71 1.03 -0.90 0.03", "O 1.23 -1.46 1.21 0.03", "O 1.07 -1.47 -1.38 0.03", "O -1.73 -1.17 -1.45 0.01"]}, "spin_on_all_atoms_by_element": {"HSE06": {"Co": 2.77, "Hf": 0.01, "O": 0.21, "Zr": 0.01}, "DD-PBE0": {"Co": 2.75, "Hf": 0.01, "O": 0.23, "Zr": 0.01}, "r²SCAN": {"Co": 2.71, "Hf": 0.01, "O": 0.27, "Zr": 0.02}, "PBEsol": {"Co": 2.6, "Hf": 0.01, "O": 0.36, "Zr": 0.02}}, "isotopes": {"⁵⁹Co": {"I": "7/2", "γ/2π_MHz/T": 10.077, "Q_barn": 0.42, "natural_abundance_percent": 100.0, "tests_on_radicals": {"with pure d spin": {"all_electron_a_in_HSE06_MHz": -307, "VASP's_error_percent": {"HSE06": 6, "r²SCAN": 34, "PBEsol": 7}}}}, "¹⁷O": {"I": "5/2", "γ/2π_MHz/T": -5.774, "Q_barn": -0.0256, "natural_abundance_percent": 0.038, "tests_on_radicals": {"with s-like spin": {"all_electron_a_in_HSE06_MHz": -275, "VASP's_error_percent": {"HSE06": 3, "r²SCAN": 15, "PBEsol": 6}}, "with pure p spin": {"all_electron_a_in_HSE06_MHz": -58.8, "VASP's_error_percent": {"HSE06": 5, "r²SCAN": 69, "PBEsol": 19}}, "VASP's_error_in_b_in_HSE06_percent": 2}}, "¹⁷⁷Hf": {"I": "7/2", "γ/2π_MHz/T": 1.728, "Q_barn": 3.37, "natural_abundance_percent": 18.6, "tests_on_radicals": {"with pure d spin": "none", "with s-like spin": {"all_electron_a_in_HSE06_MHz": 511, "VASP's_error_percent": {"HSE06": 10, "r²SCAN": 10, "PBEsol": 12}}, "VASP's_error_in_b_in_HSE06_percent": -7}}, "⁹¹Zr": {"I": "5/2", "γ/2π_MHz/T": -3.975, "Q_barn": -0.176, "natural_abundance_percent": 11.22, "tests_on_radicals": {"with pure d spin": {"all_electron_a_in_HSE06_MHz": 241, "VASP's_error_percent": {"HSE06": 16, "r²SCAN": 58}}, "with s-like spin": {"all_electron_a_in_HSE06_MHz": -255, "VASP's_error_percent": {"HSE06": -12, "r²SCAN": -9, "PBEsol": -10}}, "VASP's_error_in_b_in_HSE06_percent": 0}}}, "about_the_shells": "No symmetry was imposed on the runs. The approximate point group has those of the crystal's operations that keep the nearby atoms within 0.07 Å (0.2 Å in a flexible network, if its bonds match), and the main spins and their couplings within 15%, in HSE06 or on a mesh if one was run. Spins and tensors are averaged over it, since the supercell and its k-point often have less symmetry than the defect. Where they split like nuclei by more than that, the group found is too low. A shell is the nuclei of one element that lie about as far from the defect's middle and whose principal values match within about 5% of the largest, by symmetry or by chance. Its values are their mean, and its place, neighbours and axis are those of one of them. Only the defect's own atoms, those with the most spin and the most strongly coupled are given, and none that lies nearly as close to the defect's image in the next cell. The values are for one frozen structure, whose spin can be gathered on fewer atoms than ESR finds. A real centre that hops or tunnels between like distortions shows their average, and one on another of the host's sites may differ.", "approximate_point_group": "C1", "shells": [{"nucleus": "⁵⁹Co", "count": 1, "role": "the defect's own and the one with the most spin in HSE06", "place_Å": "0.00 0.00 0.00", "neighbours": "6 O at 2.08 to 2.28 Å", "spin_on_each_atom": {"HSE06": 2.771, "DD-PBE0": 2.752, "r²SCAN": 2.707, "PBEsol": 2.605}, "spin_in_its_sphere_in_HSE06": {"s": 0.009, "p": 0.012, "d": 2.736}, "isotropic_a_MHz": {"HSE06": -168, "DD-PBE0": -163, "r²SCAN": -146, "PBEsol": -136}, "core's_part_of_a_in_HSE06_MHz": -238, "axial_b_MHz": {"HSE06": -9.19, "DD-PBE0": -9.61, "r²SCAN": -8.74, "PBEsol": -13.1}, "principal_values_in_HSE06_MHz": [-186, -167, -150], "quadrupole_coupling_eQVzz/h_MHz": {"HSE06": -62.8, "DD-PBE0": -63.8, "r²SCAN": -60.9, "PBEsol": -72.6}, "η_in_HSE06": 0.76}, {"nucleus": "¹⁷O", "count": 1, "place_Å": "-0.98 1.63 -0.85", "from_the_nearest_atom_with_the_most_spin_Å": 2.08, "neighbours": "1 Zr at 2.05 Å, 1 Hf at 2.07 Å and 1 Co at 2.08 Å", "spin_on_each_atom": {"HSE06": 0.033, "DD-PBE0": 0.035, "r²SCAN": 0.042, "PBEsol": 0.055}, "spin_in_its_sphere_in_HSE06": {"s": 0.004, "p": 0.023}, "isotropic_a_MHz": {"HSE06": -11.8, "DD-PBE0": -12.0, "r²SCAN": -13.2, "PBEsol": -12.8}, "core's_part_of_a_in_HSE06_MHz": 1.21, "axial_b_MHz": {"HSE06": -2.14, "DD-PBE0": -2.23, "r²SCAN": -2.46, "PBEsol": -2.74}, "principal_values_in_HSE06_MHz": [-16.1, -9.92, -9.36], "axis_of_b_in_HSE06": "-0.48 0.79 -0.38", "quadrupole_coupling_eQVzz/h_MHz": {"HSE06": 1.71, "DD-PBE0": 1.71, "r²SCAN": 1.7, "PBEsol": 1.75}, "η_in_HSE06": 0.71}, {"nucleus": "¹⁷O", "count": 2, "place_Å": "0.52 0.96 1.83", "from_the_nearest_atom_with_the_most_spin_Å": 2.13, "neighbours": "2 Zr at 1.98 to 2.08 Å and 1 Co at 2.13 Å", "spin_on_each_atom": {"HSE06": 0.032, "DD-PBE0": 0.035, "r²SCAN": 0.041, "PBEsol": 0.053}, "spin_in_its_sphere_in_HSE06": {"s": 0.004, "p": 0.024}, "isotropic_a_MHz": {"HSE06": -10.6, "DD-PBE0": -10.8, "r²SCAN": -12.0, "PBEsol": -11.9}, "core's_part_of_a_in_HSE06_MHz": 1.26, "axial_b_MHz": {"HSE06": -2.26, "DD-PBE0": -2.35, "r²SCAN": -2.59, "PBEsol": -2.98}, "principal_values_in_HSE06_MHz": [-15.1, -8.6, -8.04], "axis_of_b_in_HSE06": "0.18 0.43 0.89", "quadrupole_coupling_eQVzz/h_MHz": {"HSE06": 1.37, "DD-PBE0": 1.35, "r²SCAN": 1.32, "PBEsol": 1.32}, "η_in_HSE06": 0.87}, {"nucleus": "¹⁷O", "count": 1, "place_Å": "-1.46 -1.05 1.15", "from_the_nearest_atom_with_the_most_spin_Å": 2.14, "neighbours": "2 Zr at 2.11 to 2.21 Å, 1 Co at 2.14 Å and 1 Hf at 2.19 Å", "spin_on_each_atom": {"HSE06": 0.029, "DD-PBE0": 0.032, "r²SCAN": 0.036, "PBEsol": 0.046}, "spin_in_its_sphere_in_HSE06": {"s": 0.004, "p": 0.021}, "isotropic_a_MHz": {"HSE06": -10.7, "DD-PBE0": -10.8, "r²SCAN": -11.9, "PBEsol": -11.6}, "core's_part_of_a_in_HSE06_MHz": 1.11, "axial_b_MHz": {"HSE06": -2.21, "DD-PBE0": -2.29, "r²SCAN": -2.5, "PBEsol": -2.78}, "principal_values_in_HSE06_MHz": [-15.1, -8.58, -8.39], "axis_of_b_in_HSE06": "0.68 0.51 -0.54", "quadrupole_coupling_eQVzz/h_MHz": {"HSE06": -0.85, "DD-PBE0": -0.82, "r²SCAN": -0.77, "PBEsol": -0.74}, "η_in_HSE06": 0.63}, {"nucleus": "¹⁷O", "count": 1, "place_Å": "1.23 -1.46 1.21", "from_the_nearest_atom_with_the_most_spin_Å": 2.26, "neighbours": "1 Hf at 2.09 Å, 2 Zr at 2.11 to 2.19 Å and 1 Co at 2.26 Å", "spin_on_each_atom": {"HSE06": 0.028, "DD-PBE0": 0.03, "r²SCAN": 0.035, "PBEsol": 0.045}, "spin_in_its_sphere_in_HSE06": {"s": 0.003, "p": 0.023}, "isotropic_a_MHz": {"HSE06": -8.89, "DD-PBE0": -9.06, "r²SCAN": -10.1, "PBEsol": -10.2}, "core's_part_of_a_in_HSE06_MHz": 1.21, "axial_b_MHz": {"HSE06": -2.32, "DD-PBE0": -2.41, "r²SCAN": -2.64, "PBEsol": -3.04}, "principal_values_in_HSE06_MHz": [-13.5, -6.66, -6.47], "axis_of_b_in_HSE06": "-0.57 0.63 -0.53", "quadrupole_coupling_eQVzz/h_MHz": {"HSE06": 1.02, "DD-PBE0": 0.95, "r²SCAN": 0.82, "PBEsol": 0.57}, "η_in_HSE06": 0.94}, {"nucleus": "¹⁷O", "count": 1, "place_Å": "1.07 -1.47 -1.38", "from_the_nearest_atom_with_the_most_spin_Å": 2.28, "neighbours": "2 Zr at 2.08 to 2.20 Å, 1 Hf at 2.16 Å and 1 Co at 2.28 Å", "spin_on_each_atom": {"HSE06": 0.026, "DD-PBE0": 0.029, "r²SCAN": 0.035, "PBEsol": 0.048}, "spin_in_its_sphere_in_HSE06": {"s": 0.003, "p": 0.02}, "isotropic_a_MHz": {"HSE06": -7.98, "DD-PBE0": -8.16, "r²SCAN": -9.34, "PBEsol": -9.27}, "core's_part_of_a_in_HSE06_MHz": 1.06, "axial_b_MHz": {"HSE06": -2.14, "DD-PBE0": -2.24, "r²SCAN": -2.56, "PBEsol": -3.09}, "principal_values_in_HSE06_MHz": [-12.3, -5.92, -5.78], "axis_of_b_in_HSE06": "-0.43 0.67 0.61", "quadrupole_coupling_eQVzz/h_MHz": {"HSE06": -1.58, "DD-PBE0": -1.57, "r²SCAN": -1.61, "PBEsol": -1.58}, "η_in_HSE06": 0.44}, {"nucleus": "¹⁷⁷Hf", "count": 1, "place_Å": "-2.64 2.61 -0.10", "from_the_nearest_atom_with_the_most_spin_Å": 3.71, "neighbours": "7 O at 2.04 to 2.30 Å", "spin_on_each_atom": {"HSE06": 0.002, "DD-PBE0": 0.002, "r²SCAN": 0.002, "PBEsol": 0.003}, "spin_in_its_sphere_in_HSE06": {"d": 0.002}, "isotropic_a_MHz": {"HSE06": 0.81, "DD-PBE0": 0.89, "r²SCAN": 0.91, "PBEsol": 1.31}, "axial_b_MHz": {"HSE06": 0.11, "DD-PBE0": 0.11, "r²SCAN": 0.13, "PBEsol": 0.17}, "principal_values_in_HSE06_MHz": [1.03, 0.74, 0.67], "axis_of_b_in_HSE06": "0.68 -0.60 -0.42"}, {"nucleus": "⁹¹Zr", "count": 1, "place_Å": "-0.37 2.62 2.45", "from_the_nearest_atom_with_the_most_spin_Å": 3.6, "neighbours": "7 O at 1.98 to 2.29 Å", "spin_on_each_atom": {"HSE06": 0.004, "DD-PBE0": 0.004, "r²SCAN": 0.005, "PBEsol": 0.007}, "spin_in_its_sphere_in_HSE06": {"s": 0.001, "d": 0.003}, "isotropic_a_MHz": {"HSE06": -0.55, "DD-PBE0": -0.55, "r²SCAN": -0.58, "PBEsol": -0.91}, "axial_b_MHz": {"HSE06": 0.18, "DD-PBE0": 0.19, "r²SCAN": 0.21, "PBEsol": 0.28}, "principal_values_in_HSE06_MHz": [-0.87, -0.59, -0.19], "axis_of_b_in_HSE06": "0.80 0.49 -0.35", "quadrupole_coupling_eQVzz/h_MHz": {"HSE06": -28.3, "DD-PBE0": -28.3, "r²SCAN": -27.7, "PBEsol": -27.9}, "η_in_HSE06": 0.91}], "agreement_between_methods": {"about": "Each is against HSE06. The overlap is 1 − Σ|s − s′|/Σ(|s| + |s′|) over all atoms, and is 1 where their spins are the same. The counts and the mean are over the shells above that have a principal value of 5 MHz or more in HSE06, and the mean is of the changes' sizes, in the principal value whose axis lies nearest to that of HSE06's largest. DD-PBE0 has nearly HSE06's share of exact exchange in this host, so their agreement is little test.", "DD-PBE0": {"overlap_of_the_atoms'_spins": 0.99, "shells_with_the_same_sign_of_a": "6 of 6", "same_strongest_shell": true, "mean_change_in_the_largest_principal_value_percent": 2}, "r²SCAN": {"overlap_of_the_atoms'_spins": 0.98, "shells_with_the_same_sign_of_a": "6 of 6", "same_strongest_shell": true, "mean_change_in_the_largest_principal_value_percent": 14}, "PBEsol": {"overlap_of_the_atoms'_spins": 0.94, "shells_with_the_same_sign_of_a": "6 of 6", "same_strongest_shell": true, "mean_change_in_the_largest_principal_value_percent": 18}}, "host_crystal": {"space_group": "Pc", "primitive_cell_Å": ["0.0000 5.0511 0.0000", "-0.0077 0.0000 5.0781", "5.2654 0.0000 -0.0080"], "supercell_matrix": [[-2, 1, -1], [1, -2, -1], [-1, -2, 1]], "nearest_image_Å": 12.5}, "run_times": ["a rough start in PBEsol or PBEsol+U, an HSE06 relaxation, and the couplings in HSE06 and then in the three other methods, in VASP (144 atoms): 13,862 s on 16 vCPUs (AMD EPYC)."]}